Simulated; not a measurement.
{"formula": "YRuGa2", "space_group": "P2_1/m", "property": "orbital make-up of the electronic states", "method": {"name": "r²SCAN, with Löwdin's projections of the states", "program": "our DFT code", "known_error": "In our tests on 61 crystals, our DFT code and VASP agreed within 0.05 eV on a centre and 1 point on a share nine times in ten, but another choice of orbitals often changes a share by 10 to 60% of itself, and typically moves a centre by 0.1 eV, or by 0.3 for an early metal's d and 0.7 for a metal's p."}, "notes": ["Our DFT code projects the states on free atoms' orbitals, made orthogonal by Löwdin's method, and our own script averages over energy, so counts and shares are approximate.", "A shell's centre is the mean energy of the middle 80% of its filled states, over all its element's atoms, and its marks are the means around their 10% and 90% points. Its count includes its share of the bonds, so a formally empty shell has one too.", "Energies are from the Fermi level, and states are counted down to −12 eV, or −17 for Y 4d, Ga 4s and Ga 4p. A shell may have gaps between its marks, so its centre is a mean and needn't be a level. Weight in a distant band can pull a mark far out, and the centre too.", "Densities of states are of both spins, and are converged to about 5%, except beside narrow peaks and in dips. Those at the Fermi level are averaged over about 0.1 eV, so beside a steep edge they take in its tail.", "The rest of the states lies in shells that aren't named, such as most elements' outer s, or in no orbital, as between the atoms. Most metals' empty p shells aren't projected on, so their neighbours' counts and shares take in part of that weight.", "The d shell of Y is wide enough to take in part of the neighbours' states, so its weight in the filled states and at the Fermi level can be too high."], "values": {"filled_shells": {"Y 4d": {"electrons_per_atom": 2.0, "centre_eV": -2.49, "lower_mark_eV": -6.6, "upper_mark_eV": -0.4}, "Ru 4d": {"electrons_per_atom": 7.5, "centre_eV": -2.07, "lower_mark_eV": -4.0, "upper_mark_eV": -0.7}, "Ga 4s": {"electrons_per_atom": 1.0, "centre_eV": -6.8, "lower_mark_eV": -8.9, "upper_mark_eV": -2.9}, "Ga 4p": {"electrons_per_atom": 2.1, "centre_eV": -2.93, "lower_mark_eV": -6.9, "upper_mark_eV": -0.6}}, "states_at_the_fermi_level_per_eV_per_atom": 0.48, "mean_states_per_eV_per_atom_in_ranges_from_the_fermi_level": {"−1.5 to 0 eV": 0.72, "−0.3 to 0 eV": 0.62, "0 to 0.3 eV": 0.37, "0 to 1.5 eV": 0.44}, "shares_at_the_fermi_level_percent": {"Ru 4d": 38, "Ga 4p": 31, "Y 4d": 22, "Ga 4s": 4, "the rest": 6}, "states_at_the_fermi_level_per_eV_per_atom_of_its_element": {"Y 4d": 0.42, "Ru 4d": 0.72, "Ga 4s": 0.036, "Ga 4p": 0.3}}, "structure": {"cell": {"a": 4.394, "b": 6.43, "c": 5.361, "beta": 107.83}, "sites": [["Y", "2e", 0.0561, 0.25, 0.1497], ["Ru", "2e", 0.8584, 0.25, 0.5975], ["Ga", "4f", 0.4021, 0.0533, 0.7185]], "relaxed_in": "r²SCAN", "starting_structure": "a calculated one from the Alexandria database"}, "ground_state": {"method": "r²SCAN", "program": "our DFT code", "energy_above_hull_meV_per_atom": 18, "magnetic_order": "none"}, "notes_on_the_results": {"notes": ["Within 1.5 eV of the Fermi level the density of states, per eV and atom and averaged over about 0.1 eV, is highest (1.11) at the lower end of that range. Within 1.5 eV of the Fermi level it is lowest (0.26) at the upper end of that range.", "The remaining notes are on the crystal's structure and ground state.", "Another structure of this formula, one from Alexandria in space group Pnma, lies 13 meV per atom below the crystal."]}, "run_times": {"this_property": ["Our DFT code, r²SCAN single point with density of states (8 atoms, 378 k-points, 2,080-point k-mesh for the density of states): 28 s on 16 vCPUs (AMD EPYC)."]}}